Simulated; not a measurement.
{"formula": "BaMgInAl2", "space_group": "Imm2", "property": "surface energy and work function", "of": {"face": "(0 1 3)", "terminations": ["half a plane of Mg, with Al at 1.54 Å beneath it as cut", "half a plane of Mg, with Al at 0.36 Å beneath it as cut"]}, "method": {"name": "r²SCAN on a slab", "program": "dft", "known_error": "In our r²SCAN tests, work functions were 0.2 eV too low on average and up to 0.7 (37 faces of 16 crystals), and five elements' mean surface energies within 21% of measurement; compounds' are untested."}, "notes": ["The surface stress is rough: in our test on one face of a metal, it went from 0.8 to 1.9 N/m with the mesh and the thickness.", "The cut leaves half of one plane on each side, and a face that ends in a whole plane can have very different values.", "The slab's two sides differ, so its energy and stress are their means, and any pair of numbers is in the order of the terminations.", "The slab is bare and stoichiometric. A learned potential (PET-OMat) chose its cut and starting positions, from which r²SCAN relaxed it, with its middle held. A reconstruction may have been missed, and no other thickness was tried."], "caution": "Some of these results are doubtful; see the notes after them.", "structure": {"cell": {"a": 4.651, "b": 4.721, "c": 12.073}, "sites": [["Ba", "2a", 0, 0, 0], ["Mg", "2b", 0, 0.5, 0.2568], ["In", "2a", 0, 0, 0.6161], ["Al", "2a", 0, 0, 0.3845], ["Al", "2b", 0, 0.5, 0.7579]], "relaxed_in": "r²SCAN", "starting_structure": "a calculated one from the Alexandria database", "slab": {"atoms": 50, "thickness_A": 15.3, "surface_cell": {"a": 4.65, "b": 18.61, "gamma": 90.0}}}, "values": {"mean_surface_energy_J_per_m2": 0.79, "work_function_eV": [3.44, 3.18], "mean_tensile_surface_stress_averaged_over_directions_N_per_m": 0.8, "outer_atoms_move_out_from_slab_middle_A": [{"Mg": -0.44}, {"Mg": -0.18}]}, "ground_state": {"method": "r²SCAN", "program": "dft", "energy_above_hull_meV_per_atom": 31, "magnetic_order": "none"}, "notes_on_the_results": {"notes": ["Relaxing forms new Mg–Mg bonds of 2.85 Å.", "It moves Mg atoms by up to 2.9 Å, so the values are of a face that has rearranged, and may no longer end as it was cut.", "The cut breaks 11.6 Ba–Al (3.59 to 3.89 Å), 6.9 Ba–Mg (3.75 to 3.90 Å), 6.9 Mg–Al (2.82 to 3.31 Å), 4.6 Ba–In (3.60 Å), 4.6 In–Al (2.80 to 2.92 Å) and 2.3 Mg–In (2.88 Å) bonds per nm², for the two new faces together.", "Another cut of this face gives 0.77 J/m², as the mean of its two sides."]}, "run_times": {"this_property": ["The learned potential PET-OMat, first guess at the structure, which DFT may not use (5 atoms): 9 s on 4 vCPUs (AMD EPYC).", "The learned potential PET-OMat, screening and relaxations of candidate slabs, 3 runs (at most 112 atoms): from 42 s (1 face) to 2.1 min (12 faces) on 16 vCPUs, summing to 3.7 min.", "r²SCAN relaxation in a fixed cell, 6 runs (cell with vacuum): from 24 s (30 atoms, 32 k-points, 4 steps) to 2.6 min (50 atoms, 16 k-points, 6 steps) on 16 vCPUs, summing to 7.8 min.", "r²SCAN single point, 10 runs: from 30 s (15 atoms, 144 k-points, cell with vacuum) to 3.6 min (50 atoms, 36 k-points, cell with vacuum) on 16 vCPUs (Intel Xeon), summing to 13 min.", "r²SCAN single point, 2 runs (5 atoms, 1,584 k-points): 87 s each on 4 vCPUs (Intel Xeon).", "Together these used 6.6 vCPU-hours.", "These runs were for 6 cuts of its faces together."]}}